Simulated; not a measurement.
{"formula": "NiRh2S4", "space_group": "Imma", "property": "orbital make-up of the electronic states", "method": {"name": "r²SCAN, with Löwdin's projections of the states", "program": "our DFT code", "known_error": "In our tests on 61 crystals, our DFT code and VASP agreed within 0.05 eV on a centre and 1 point on a share nine times in ten, but another choice of orbitals often changes a share by 10 to 60% of itself, and typically moves a centre by 0.1 eV, or by 0.3 for an early metal's d and 0.7 for a metal's p."}, "notes": ["Our DFT code projects the states on free atoms' orbitals, made orthogonal by Löwdin's method, and our own script averages over energy, so counts and shares are approximate.", "A shell's centre is the mean energy of the middle 80% of its filled states, over all its element's atoms, and its marks are the means around their 10% and 90% points. Its count includes its share of the bonds, so a formally empty shell has one too.", "Energies are from the Fermi level, and states are counted down to −12 eV, or −17 for S 3p. A shell may have gaps between its marks, so its centre is a mean and needn't be a level. Weight in a distant band can pull a mark far out, and the centre too.", "Densities of states are of both spins, and are converged to about 5%, except beside narrow peaks and in dips. Those at the Fermi level are averaged over about 0.1 eV, so beside a steep edge they take in its tail.", "The rest of the states lies in shells that aren't named, such as most elements' outer s, or in no orbital, as between the atoms. Most metals' empty p shells aren't projected on, so their neighbours' counts and shares take in part of that weight."], "structure": {"cell": {"a": 6.806, "b": 6.888, "c": 9.663}, "sites": [["Ni", "4c", 0.25, 0.25, 0.25], ["Rh", "4a", 0, 0, 0], ["Rh", "4e", 0, 0.25, 0.6273], ["S", "8h", 0, 0.0221, 0.2442], ["S", "8i", 0.2343, 0.25, 0.0133]], "relaxed_in": "r²SCAN", "starting_structure": "a calculated one from the Alexandria database"}, "values": {"filled_shells": {"Ni 3d": {"electrons_per_atom": 8.6, "centre_eV": -2.58, "lower_mark_eV": -4.9, "upper_mark_eV": -1.2}, "Rh 4d": {"electrons_per_atom": 7.9, "centre_eV": -2.99, "lower_mark_eV": -6.0, "upper_mark_eV": -0.8}, "S 3p": {"electrons_per_atom": 4.4, "centre_eV": -4.58, "lower_mark_eV": -6.7, "upper_mark_eV": -1.3}}, "states_at_the_fermi_level_per_eV_per_atom": 0.47, "mean_states_per_eV_per_atom_in_ranges_from_the_fermi_level": {"−1.5 to 0 eV": 0.63, "−0.3 to 0 eV": 0.52, "0 to 0.3 eV": 0.45, "0 to 1.5 eV": 0.54}, "shares_at_the_fermi_level_percent": {"S 3p": 40, "Rh 4d": 38, "Ni 3d": 13, "the rest": 8}, "states_at_the_fermi_level_per_eV_per_atom_of_its_element": {"Ni 3d": 0.44, "Rh 4d": 0.64, "S 3p": 0.33}}, "ground_state": {"method": "r²SCAN", "program": "our DFT code", "energy_above_hull_meV_per_atom": 79, "magnetic_order": "none"}, "notes_on_the_results": {"notes": ["Within 1.5 eV of the Fermi level the density of states, per eV and atom and averaged over about 0.1 eV, is highest (0.88) at the lower end of that range. Within 1.5 eV of the Fermi level it is lowest (0.36) at +0.45 eV.", "The remaining notes are on the crystal's structure and ground state.", "The crystal lies 79 meV per atom above another structure of this formula, one from the Materials Project in space group Fd-3m."]}, "run_times": {"this_property": ["Our DFT code, r²SCAN single point with density of states (14 atoms, 7×7×7 k-mesh, 12×12×12 k-mesh for the density of states): 54 s on 16 vCPUs (Intel Xeon)."]}}